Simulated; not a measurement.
{"formula": "SrYMg2", "space_group": "P4/mmm", "property": "magnetic ground state among collinear orders", "method": {"name": "r²SCAN", "program": "dft", "known_error": "On metals with no moment on V to Ni or in an f shell in our tests, it told rightly whether a magnet has a net moment or is an antiferromagnet in 4 of 7, gave moments to 7 of 18 that have no magnetic order, and made weak magnets' moments several times too large. Its competing phases and elements may have used any of our builds. Put on one zero, their energies agreed within 0.13 meV per atom in nine of ten, but about one magnetic run in fifty ended in another state."}, "structure": {"cell": {"a": 5.705, "c": 3.879}, "sites": [["Sr", "1a", 0, 0, 0], ["Y", "1c", 0.5, 0.5, 0], ["Mg", "2e", 0, 0.5, 0.5]], "relaxed_in": "r²SCAN", "starting_structure": "a calculated one from the Alexandria database"}, "values": {"magnetic_order": "none", "kind_of_order_is_decided_in_this_method": true, "net_moment_μB_per_formula_unit": 0.0}, "ground_state": {"method": "r²SCAN", "program": "dft", "energy_above_hull_meV_per_atom": 71}, "notes_on_the_results": {"notes": ["No lower state came from starting with parallel or opposed spins. The first, coarse run had moments, which died in the relaxation."]}}